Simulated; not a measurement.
{"formula": "Li4BiMnO6", "space_group": "C2", "property": "altermagnetism and spin splitting", "method": {"name": "r²SCAN+U (U = 1.7 eV on Mn)", "program": "dft", "known_error": "Its classing of a given order agreed with a second analysis for all 137 antiferromagnets in our tests, so it is as sure as the calculated order and structure."}, "notes": ["These values belong to the calculated collinear order, which may well not be the real one, and another order would have others.", "In the calculated order, spins are parallel out to 5.14 Å, and opposed in all of the Mn–Mn pairs at 5.19 Å and in half at 5.31 Å. The real crystal's pattern can be another.", "The values leave out spin–orbit coupling.", "The remaining notes are on the crystal's structure and ground state.", "In our tests on oxides, the gap in r²SCAN with a U missed measured ones by 0.5 eV on average, and was about as often too wide as too narrow.", "r²SCAN+U can choose the wrong magnetic order, or give one to a crystal that really has none."], "structure": {"cell": {"a": 5.19, "b": 9.258, "c": 5.145, "beta": 107.85}, "sites": [["Li", "2a", 0, 0, 0], ["Li", "2a", 0, 0.3094, 0], ["Li", "2a", 0, 0.6696, 0], ["Li", "2b", 0, 0.1573, 0.5], ["Bi", "2b", 0, 0.4927, 0.5], ["Mn", "2b", 0, 0.8232, 0.5], ["O", "4c", 0.2344, 0.8266, 0.2765], ["O", "4c", 0.2357, 0.6556, 0.7431], ["O", "4c", 0.2492, 0.4779, 0.2552]], "relaxed_in": "r²SCAN+U (U = 1.7 eV on Mn)", "starting_structure": "a calculated one from the Open Quantum Materials Database"}, "values": {"is_altermagnet": false, "largest_spin_moment_within_a_sphere_μB": 3.33}, "ground_state": {"method": "r²SCAN+U", "program": "dft", "energy_above_hull_meV_per_atom": 88, "magnetic_order": "antiferromagnetic"}, "notes_on_the_results": {"notes": ["It isn't an altermagnet, since a translation takes one spin's atoms to the other's, which makes the two spins' bands the same at every k-point. None of the orders that were searched is one."]}}